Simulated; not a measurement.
{"film": "amorphous In–Ga–Zn oxide (In:Ga:Zn = 4:1:1)", "defect": "one added H", "series": "Added H atoms in amorphous In–Ga–Zn oxide (In:Ga:Zn = 4:1:1), from site to site", "method": "Plane-wave PAW DFT in our DFT code, at the one k-point (¼, ¼, ¼) and at the film's own fixed lattice. r²SCAN found the structures, with the middle of a smooth cutoff at 330 eV in the searches and then at 540 eV. HSE06, DD-PBE0 and HISS are single points at those structures, at 510 eV. DD-PBE0 has 1/ε∞ = 0.257 of exact exchange, by the film's calculated ε∞, and HISS is a double range-separated hybrid. An even number of electrons was relaxed without spin, and then tested for a lower magnetic state in r²SCAN, but in the hybrids only at saddles with a narrow gap. \"HSE06, relaxed\" is no single point, but has each structure converged again in HSE06. At each charge DFT relaxed starting structures about the site, and for a full shell that stayed there a learned potential proposed more. The lowest form at the site was taken, which needn't be the lowest in the cell. Where hops were searched, it then settled, step by step, into any lower minimum that it reaches with its electrons kept, either over less than 0.2 eV or, if that minimum is no hop away, by a way no higher than its lowest hop. Values are for the settled form unless they say otherwise. H was searched throughout one sphere, of radius 3.5 Å about an O, so its forms lie at different places. At +1 it's a hydroxyl. At −1 it was searched as H⁻ on metal, and separately as a hydroxyl beside two electrons that metals trap within 4.2 Å of the H, and a level takes the lower of those in each method unless it says otherwise. That second search mostly began by drawing two metals together as the O between them made way. It had no learned potential, hops or settling, so how fast its form arises is unknown, and charge 0 wasn't started from it. A hop moves an O or H by over 1.5 Å to another site, or changes what an H is bonded to. It keeps any trapped electrons at every minimum and saddle on its way, and in r²SCAN has a barrier back of at least 0.15 eV. Its barrier is r²SCAN's highest saddle over the start, with no zero-point energy or correction for images. Where it has several, those within 0.1 eV of that one were tested too, and some lower ones, as where its prefactor is large. Its rate adds the waiting time over any of them that lengthens the wait by a quarter or more in some method. An untested one may still be the slowest. A rate is along that one way, and counts no time in any minimum but the start. A hop's end may fall further. A single hop may be undone, so these aren't the activation energies of diffusion. Climbing-image nudged elastic bands (NEBs) ran towards the likeliest neighbouring minima. A saddle was sought at each hump, and any that converged was relaxed down both sides, until saddles, or NEBs with no hump, joined the two ends, or a few rounds had run. The lowest hops found are given, with each sort of end in turn. Rates are from harmonic transition-state theory with quantum modes and no thermal expansion, times Skodje and Truhlar's tunnelling factor for a parabolic barrier. A prefactor is one saddle's rate divided by exp(−barrier/kT), so it includes the zero-point energy, which the barrier leaves out. Every method's rate has r²SCAN's prefactor, in which any other mode within 15 cm⁻¹ of zero counts as 15. The modes are the whole cell's, at the lower cutoff. Structures and charges are r²SCAN's. In, Ga and Zn count as bonded to O within 2.65, 2.35 and 2.5 Å, and to H within 2.45, 2.2 and 2.25. A bond to O is broken or made if it passes that by 0.15 Å on both sides. Coordinates are in Å from the O, the vacant site, the H or the middle of two H.", "film's_making": "The film is modelled by 7 cubic, periodic and stoichiometric cells of 174 atoms, with no surface and no hydrogen of their own. A learned potential cooled each from a melt, at 10 K/ps from 1,900 to 700 K, at no pressure. 1 more of this film's cells was dropped for beginning to crystallise. r²SCAN relaxed the cells to zero pressure, though a cube keeps a shear stress of about 1 GPa, and aged them: it put a vacancy (neutral, and +2) or a proton at each O, or a hydride beside each metal atom, relaxed, undid that and relaxed again, and kept any form that was over 0.04 eV lower with no O–O or metal–metal bond. A wider search can still find lower ones. A sputtered or ALD film isn't made so, and its structure may differ.", "known_errors": "At 34 sites r²SCAN's search was repeated with twice the effort and another seed. Of their 50 lowest barriers, 37 stayed within 0.05 eV. The rest moved by a median of 24%, and three several-fold, mostly as the defect began in another form. At the full cutoff and with opposite finite differences, 12 hops' r²SCAN prefactors moved by 0.08 of a decade (root mean square; 20%), but the harmonic approximation itself wasn't tested. Converged again in cells eight times as large, in r²SCAN at the lower cutoff, 61 barriers moved by 0.10 eV (root mean square; 12% of their mean), and most where the defect rearranges the film widely. Nine more had saddles whose filled level lay over r²SCAN's conduction edge or within 0.3 eV of it, and at least four of those ionised. Even with their electrons kept at the defect, the nine fell by 25% on average (17% in HSE06 at those structures), and two by over 75%. At the same structures, 31 r²SCAN barriers differed in VASP by 0.05 eV (root mean square; 6%). Against the RPA at the same structures, 36 barriers of defects with H were on average 12% lower in r²SCAN, and 7 to 8% in HSE06 and DD-PBE0, while HISS's scattered by 12%. For 24 of bare vacancies, the root mean square difference was 5% in HSE06 and DD-PBE0, 10% in r²SCAN and 14% in HISS. ", "lab_check": "We found no measurement of single hops in a film, or of H⁻'s, so only H⁺'s long-range diffusion was tested. For H⁺ in crystalline In₂O₃, HSE06's diffusivity at 450 °C was 6 times the measured one, within our bar of 30 times, but its activation energy was 44% (0.21 eV) too high, which misses our bar of 25%. In amorphous InGaZnO₄, HSE06's diffusivity (a geometric mean of eight cells) was off from four measured ones by a factor of 12 (from the logarithms' root mean square), within the bar of 30, being about 12 times too low at 100 °C and 19 times too high at 400. Its activation energy was 54% (0.44 eV) over the slope through those four, which misses the bar of 25%, and the other methods' were 46 to 68% over. The search was widened after the first comparison, in which HSE06 had a factor of 14 and 61%. The four are from one study, by way of a later paper's figure, of films rich in H whose ratio we took to be 1:1:1, and don't lie on one line: deuterium's slope up to 200 °C is 0.89 eV, and H's from 300 °C is 1.29. In crystalline ZnO, where we set no bar as measured slopes disagree, HSE06's diffusivity at 300 °C was about 85 times two measured ones, which traps may lower. Models of films' anneals and transistors' drift that were built on like calculations have missed their tests against measurements.", "cell": {"atoms": "In48 Ga12 Zn12 O102", "side_Å": 13.24, "film's_density_g/cm³": 6.37}, "site": "cell 7, site 164, an O that was chosen at random, apart from its cell's others", "charges": [{"charge": "+1", "start": {"hydrogen_is": "a hydroxyl", "hydrogen": [{"nearest_O_Å": 0.975, "next_O_Å": 1.99, "between_those_O_Å": 2.93, "nearest_O's_metals": "In at 2.23 Å (6 O), In at 2.36 Å (6 O)", "Bader_charge_e": 0.58}]}, "search": "18 relaxations at neighbouring places, 50 NEBs and 53 saddles, after pooling with another search in this cell", "hops": [{"hop": "the proton moves to another O", "saddles_on_the_way": 2, "H_moves_Å": [2.03], "film's_change": {"furthest_move": "Ga by 0.68 Å", "move_over_0.5_Å": "1 Ga", "bonds_broken": "1 In–O and 1 Ga–O", "bonds_made": "1 In–O, 1 Ga–O and 1 Zn–O"}, "saddle": {"its_unstable_mode_moves_most": "H", "hydrogen": [{"nearest_O_Å": 1.189, "next_O_Å": 1.3, "between_those_O_Å": 2.49, "nearest_O's_metals": "Ga at 1.89 Å (4 O), In at 2.22 Å (5 O), In at 2.41 Å (5 O)", "Bader_charge_e": 0.61}], "atoms_within_3.5_Å_of_the_moving_H_xyz": "H 0.00 0.00 0.00; O -0.36 -1.01 -0.52; O 0.56 1.06 0.52; In 1.67 -0.43 -1.68; In -1.46 1.63 1.25; O 2.12 -1.69 -0.09; In 0.50 -2.64 0.71; Ga -1.76 -1.29 -1.76; O -1.84 -0.31 2.31; O -2.47 1.73 -0.68; In 2.31 0.63 2.03; O 1.51 1.51 -2.40; In 1.76 2.61 -0.66; O 1.13 -0.94 2.87; O -1.48 0.04 -2.99", "imaginary_wavenumber_cm⁻¹": 1027}, "end": {"hydrogen_is": "a hydroxyl", "hydrogen": [{"nearest_O_Å": 0.983, "next_O_Å": 1.96, "between_those_O_Å": 2.94, "nearest_O's_metals": "In at 2.26 Å (6 O), In at 2.31 Å (5 O), In at 2.39 Å (5 O)", "Bader_charge_e": 0.59}]}, "end_over_the_start_eV": {"r²SCAN": 0.48, "HSE06": 0.39, "DD-PBE0": 0.39, "HISS": 0.38, "HSE06, relaxed": 0.39}, "barrier's_range_across_methods": {"eV": 0.17, "percent_of_their_mean": 18}, "zero-point_change_eV": -0.14, "rates": {"100 °C": {"prefactor_THz": 1400.0, "log10_of_the_rate_per_second": {"r²SCAN": 3.5, "HSE06": 3.2, "DD-PBE0": 3.0, "HISS": 1.2, "HSE06, relaxed": 3.3}, "range_in_decades": 2.3, "H's_rate_over_D's": 5.3}, "250 °C": {"prefactor_THz": 330.0, "log10_of_the_rate_per_second": {"r²SCAN": 6.2, "HSE06": 6.0, "DD-PBE0": 5.8, "HISS": 4.6, "HSE06, relaxed": 6.1}, "range_in_decades": 1.6, "H's_rate_over_D's": 3.2}, "400 °C": {"prefactor_THz": 160.0, "log10_of_the_rate_per_second": {"r²SCAN": 7.7, "HSE06": 7.6, "DD-PBE0": 7.5, "HISS": 6.5, "HSE06, relaxed": 7.7}, "range_in_decades": 1.3, "H's_rate_over_D's": 2.5}}}, {"hop": "the proton moves to another O", "saddles_on_the_way": 2, "H_moves_Å": [3.09], "film's_change": {"furthest_move": "Zn by 1.44 Å", "move_over_0.5_Å": "1 Zn, 1 In, 5 O and 1 Ga", "bonds_broken": "3 In–O, 1 Ga–O and 3 Zn–O", "bonds_made": "5 In–O, 1 Ga–O and 1 Zn–O"}, "saddle": {"its_unstable_mode_moves_most": "H", "hydrogen": [{"nearest_O_Å": 1.194, "next_O_Å": 1.29, "between_those_O_Å": 2.48, "nearest_O's_metals": "Ga at 1.88 Å (4 O), In at 2.27 Å (5 O), In at 2.41 Å (6 O)", "Bader_charge_e": 0.6}], "atoms_within_3.5_Å_of_the_moving_H_xyz": "H 0.00 0.00 0.00; O 0.63 -1.01 -0.11; O -0.79 1.01 0.12; Ga -0.70 -1.64 -1.29; In 0.05 1.42 1.98; Zn -2.48 0.21 0.28; O -0.56 -0.27 -2.51; O -2.22 -1.74 -0.29; In 2.63 -0.40 -0.99; O -0.12 -0.74 2.75; O 2.15 1.65 1.47; In 1.50 -1.94 1.93; O 3.13 -1.09 0.93; O 2.60 1.64 -1.63", "imaginary_wavenumber_cm⁻¹": 906}, "end": {"hydrogen_is": "a hydroxyl", "hydrogen": [{"nearest_O_Å": 0.983, "next_O_Å": 1.88, "between_those_O_Å": 2.77, "nearest_O's_metals": "Zn at 1.91 Å (4 O), In at 2.21 Å (6 O), In at 2.53 Å (5 O)", "Bader_charge_e": 0.61}]}, "end_over_the_start_eV": {"r²SCAN": 0.35, "HSE06": 0.11, "DD-PBE0": 0.09, "HISS": -0.2, "HSE06, relaxed": 0.12}, "barrier_eV": {"r²SCAN": 0.95, "HSE06": 0.76, "DD-PBE0": 0.75, "HISS": 0.54, "HSE06, relaxed": 0.76}, "barrier's_range_across_methods": {"eV": 0.41, "percent_of_their_mean": 55}, "zero-point_change_eV": -0.04, "rates": {"100 °C": {"prefactor_THz": 93.0, "log10_of_the_rate_per_second": {"r²SCAN": 1.1, "HSE06": 3.7, "DD-PBE0": 3.9, "HISS": 6.7, "HSE06, relaxed": 3.6}, "range_in_decades": 5.5, "H's_rate_over_D's": 4.5}, "250 °C": {"prefactor_THz": 42.0, "log10_of_the_rate_per_second": {"r²SCAN": 4.5, "HSE06": 6.3, "DD-PBE0": 6.4, "HISS": 8.4, "HSE06, relaxed": 6.3}, "range_in_decades": 4.0, "H's_rate_over_D's": 2.9}, "400 °C": {"prefactor_THz": 27.0, "log10_of_the_rate_per_second": {"r²SCAN": 6.3, "HSE06": 7.8, "DD-PBE0": 7.8, "HISS": 9.4, "HSE06, relaxed": 7.7}, "range_in_decades": 3.1, "H's_rate_over_D's": 2.3}}}, {"hop": "the proton moves to another O", "saddles_on_the_way": 2, "H_moves_Å": [2.1], "film's_change": {"furthest_move": "Zn by 1.27 Å", "move_over_0.5_Å": "1 Zn, 6 O, 1 Ga and 3 In", "bonds_broken": "4 In–O, 1 Ga–O and 3 Zn–O", "bonds_made": "4 In–O, 1 Ga–O and 2 Zn–O"}, "saddle": {"its_unstable_mode_moves_most": "H", "hydrogen": [{"nearest_O_Å": 1.152, "next_O_Å": 1.28, "between_those_O_Å": 2.42, "nearest_O's_metals": "In at 2.21 Å (6 O), In at 2.23 Å (6 O), In at 2.26 Å (6 O)", "Bader_charge_e": 0.57}], "atoms_within_3.5_Å_of_the_moving_H_xyz": "H 0.00 0.00 0.00; O 0.94 -0.04 0.66; O -1.19 0.00 -0.48; In -0.87 0.60 1.85; In 0.16 -1.63 -1.50; In 2.18 1.41 -0.45; O 1.69 -0.28 -2.07; O -1.04 2.47 0.83; In -1.41 2.18 -1.24; Zn -2.09 -1.88 0.83; O 0.68 2.45 -1.66; O -1.21 -1.34 2.46; O -0.87 -2.98 -0.21; In 2.49 -1.60 1.05; O 1.67 -3.01 -0.55; O -0.55 -0.99 -3.31", "imaginary_wavenumber_cm⁻¹": 662}, "end": {"hydrogen_is": "a hydroxyl", "hydrogen": [{"nearest_O_Å": 0.97, "next_O_Å": 2.4, "between_those_O_Å": 3.01, "nearest_O's_metals": "In at 2.26 Å (6 O), In at 2.27 Å (5 O), In at 2.29 Å (6 O)", "Bader_charge_e": 0.57}]}, "end_over_the_start_eV": {"r²SCAN": 0.66, "HSE06": 0.65, "DD-PBE0": 0.65, "HISS": 0.65}, "barrier_eV": {"r²SCAN": 1.19, "DD-PBE0": 1.02, "HSE06, relaxed": 1.01}, "barrier's_range_across_methods": {"eV": 0.31, "percent_of_their_mean": 31}, "zero-point_change_eV": -0.05, "rates": {"100 °C": {"prefactor_THz": 210.0, "log10_of_the_rate_per_second": {"r²SCAN": -1.7, "HSE06": 0.5, "DD-PBE0": 0.5, "HISS": 2.5, "HSE06, relaxed": 0.6}, "range_in_decades": 4.2, "H's_rate_over_D's": 2.8}, "250 °C": {"prefactor_THz": 130.0, "log10_of_the_rate_per_second": {"r²SCAN": 2.7, "HSE06": 4.2, "DD-PBE0": 4.3, "HISS": 5.7, "HSE06, relaxed": 4.3}, "range_in_decades": 3.0, "H's_rate_over_D's": 2.3}, "400 °C": {"prefactor_THz": 93.0, "log10_of_the_rate_per_second": {"r²SCAN": 5.1, "HSE06": 6.3, "DD-PBE0": 6.3, "HISS": 7.4, "HSE06, relaxed": 6.4}, "range_in_decades": 2.3, "H's_rate_over_D's": 2.0}}, "notes": ["At the end, relaxing in HSE06 led to another structure, with a move of 0.6 Å, so that has no value."]}, {"hop": "the proton moves to another O", "saddles_on_the_way": 2, "H_moves_Å": [2.55], "film's_change": {"furthest_move": "Zn by 1.50 Å", "move_over_0.5_Å": "1 Zn, 2 In, 8 O and 1 Ga", "bonds_broken": "5 In–O, 3 Ga–O and 3 Zn–O", "bonds_made": "5 In–O, 1 Ga–O and 1 Zn–O"}, "saddle": {"its_unstable_mode_moves_most": "H", "hydrogen": [{"nearest_O_Å": 1.032, "next_O_Å": 1.54, "between_those_O_Å": 2.47, "nearest_O's_metals": "Zn at 1.95 Å (4 O), In at 2.18 Å (6 O)", "Bader_charge_e": 0.6}], "atoms_within_3.5_Å_of_the_moving_H_xyz": "H 0.00 0.00 0.00; O 0.26 -1.00 0.06; O 0.39 1.46 0.32; Zn -0.26 -0.89 1.94; In 2.14 0.00 -0.40; In -2.51 -0.69 -0.67; O -2.02 -0.04 1.86; O 1.47 0.43 -2.35; O -1.62 0.28 -2.51; O -2.77 1.44 -0.30; In 1.16 1.72 2.39; O -1.69 -2.70 -0.82; O 2.93 0.96 1.41; O 0.83 -0.19 3.29; Ga -0.02 0.32 -3.40", "imaginary_wavenumber_cm⁻¹": 82}, "end": {"hydrogen_is": "a hydroxyl", "hydrogen": [{"nearest_O_Å": 0.97, "next_O_Å": 2.0, "between_those_O_Å": 2.68, "nearest_O's_metals": "Zn at 1.99 Å (5 O), In at 2.17 Å (6 O), In at 2.41 Å (6 O)", "Bader_charge_e": 0.58}]}, "end_over_the_start_eV": {"r²SCAN": 0.68, "HSE06": 0.42, "DD-PBE0": 0.39, "HISS": 0.04, "HSE06, relaxed": 0.42}, "barrier_eV": {"r²SCAN": 1.2, "HSE06": 0.93, "DD-PBE0": 0.91, "HISS": 0.56, "HSE06, relaxed": 0.92}, "barrier's_range_across_methods": {"eV": 0.64, "percent_of_their_mean": 71}, "zero-point_change_eV": 0.07, "rates": {"100 °C": {"prefactor_THz": 9.0, "log10_of_the_rate_per_second": {"r²SCAN": -3.3, "HSE06": 0.3, "DD-PBE0": 0.6, "HISS": 5.4, "HSE06, relaxed": 0.5}, "range_in_decades": 8.7, "H's_rate_over_D's": 1.3}, "250 °C": {"prefactor_THz": 13.0, "log10_of_the_rate_per_second": {"r²SCAN": 1.5, "HSE06": 4.1, "DD-PBE0": 4.3, "HISS": 7.7, "HSE06, relaxed": 4.2}, "range_in_decades": 6.2, "H's_rate_over_D's": 1.3}, "400 °C": {"prefactor_THz": 14.0, "log10_of_the_rate_per_second": {"r²SCAN": 4.1, "HSE06": 6.2, "DD-PBE0": 6.3, "HISS": 8.9, "HSE06, relaxed": 6.2}, "range_in_decades": 4.8, "H's_rate_over_D's": 1.2}}}], "notes": ["The search ended while the defect was still finding lower forms, so few of this one's hops were tried."]}, {"charge": "−1", "start": {"hydrogen_is": "H on metal", "hydrogen": [{"nearest_O_Å": 2.615, "its_metals": "Zn at 1.69 Å (4 O), In at 1.80 Å (5 O)", "Bader_charge_e": -0.4}]}, "search": "22 relaxations at neighbouring places, 12 NEBs and 16 saddles", "ionising": "It can give electrons to the conduction band, as it becomes a hydroxyl. In r²SCAN the lowest such way found has its top 0.74 eV over the start. That is only an upper bound, and has no rate, since the band lies well over its true edge at this k-point.", "hops": [{"hop": "from H on metal to a hydroxyl", "saddles_on_the_way": 1, "H_moves_Å": [2.27], "film's_change": {"furthest_move": "O by 0.41 Å", "bonds_broken": "1 In–O"}, "saddle": {"its_unstable_mode_moves_most": "H", "hydrogen": [{"nearest_O_Å": 1.588, "its_metals": "In at 1.83 Å (3 O), Zn at 1.88 Å (3 O)", "Bader_charge_e": -0.12}], "atoms_within_3.5_Å_of_the_moving_H_xyz": "H 0.00 0.00 0.00; O 0.36 -1.09 1.10; In 0.57 1.73 0.10; Zn -1.42 0.36 -1.17; O -2.73 -0.30 0.18; O 1.48 -1.71 -1.80; In 2.10 -2.02 0.21; O -1.58 -1.46 -1.99; O 0.86 1.80 2.18; O -1.78 2.00 1.49; O -1.23 1.85 -2.28; In 1.12 -0.17 2.99; Ga 0.01 -1.56 -2.89; O 2.65 2.03 -0.16; In -2.47 -2.42 -0.02; Zn -0.18 -2.63 2.26; In -2.55 0.17 2.35", "imaginary_wavenumber_cm⁻¹": 819}, "end": {"hydrogen_is": "a hydroxyl", "hydrogen": [{"nearest_O_Å": 0.969, "next_O_Å": 2.5, "between_those_O_Å": 3.31, "nearest_O's_metals": "Zn at 2.07 Å (5 O), In at 2.25 Å (6 O), In at 2.31 Å (6 O)", "Bader_charge_e": 0.54}], "trapped_electrons": {"of_the_highest_filled_level": "In with 3 O has 22% (and gains 0.75 e), Zn with 3 O has 16% (and gains 0.33 e)", "closest_of_those_metals": "In–Zn at 2.63 Å, against 3.18 in the perfect film"}}, "end_over_the_start_eV": {"r²SCAN": -0.48, "HSE06": -0.61, "DD-PBE0": -0.6, "HISS": -0.54, "HSE06, relaxed": -0.61}, "barrier's_range_across_methods": {"eV": 0.06, "percent_of_their_mean": 9}, "zero-point_change_eV": -0.05, "rates": {"100 °C": {"prefactor_THz": 240.0, "log10_of_the_rate_per_second": {"HSE06": 6.2, "DD-PBE0": 6.1, "HISS": 6.0, "HSE06, relaxed": 6.5}, "range_in_decades": 0.6, "H's_rate_over_D's": 2.4}, "250 °C": {"prefactor_THz": 150.0, "log10_of_the_rate_per_second": {"HSE06": 8.4, "DD-PBE0": 8.3, "HISS": 8.2, "HSE06, relaxed": 8.6}, "range_in_decades": 0.4, "H's_rate_over_D's": 1.9}, "400 °C": {"prefactor_THz": 120.0, "log10_of_the_rate_per_second": {"HSE06": 9.6, "DD-PBE0": 9.5, "HISS": 9.4, "HSE06, relaxed": 9.7}, "range_in_decades": 0.3, "H's_rate_over_D's": 1.7}}, "notes": ["At the saddle, in r²SCAN, the highest filled level lies over the conduction edge or within 0.3 eV of it, so in a larger cell the band may take its electrons.", "At the end, in r²SCAN, the highest filled level lies over the conduction edge or within 0.3 eV of it, so in a larger cell the band may take its electrons."]}, {"hop": "H moves among the metals", "saddles_on_the_way": 1, "H_moves_Å": [2.77], "film's_change": {"furthest_move": "O by 1.64 Å", "move_over_0.5_Å": "3 O", "bonds_broken": "1 In–O, 2 Ga–O and 1 Zn–O", "bonds_made": "3 In–O and 1 Ga–O"}, "saddle": {"its_unstable_mode_moves_most": "H", "hydrogen": [{"nearest_O_Å": 2.518, "its_metals": "In at 1.77 Å (4 O)", "Bader_charge_e": -0.36}], "atoms_within_3.5_Å_of_the_moving_H_xyz": "H 0.00 0.00 0.00; In 1.54 -0.54 -0.69; In -0.93 1.10 2.00; O -1.44 -0.58 -1.98; O -2.29 1.26 0.20; O 1.18 1.54 1.82; Ga -1.63 -2.03 -0.83; O 1.56 1.69 -1.51; O -0.32 -2.73 0.23; O 2.09 -1.28 1.27; O -1.12 -0.93 2.80; In 0.45 -2.35 2.13; In 1.83 2.73 0.30; O 1.36 -2.22 -2.10", "imaginary_wavenumber_cm⁻¹": 67}, "end": {"hydrogen_is": "H on metal", "hydrogen": [{"nearest_O_Å": 2.256, "its_metals": "In at 1.70 Å (4 O)", "Bader_charge_e": -0.29}]}, "end_over_the_start_eV": {"r²SCAN": 0.48, "HSE06": 0.5, "DD-PBE0": 0.49, "HISS": 0.48, "HSE06, relaxed": 0.5}, "barrier_eV": {"r²SCAN": 0.78, "DD-PBE0": 0.9, "HISS": 1.04}, "barrier's_range_across_methods": {"eV": 0.26, "percent_of_their_mean": 28}, "zero-point_change_eV": -0.08, "rates": {"100 °C": {"prefactor_THz": 970.0, "log10_of_the_rate_per_second": {"r²SCAN": 4.4, "HSE06": 3.0, "DD-PBE0": 2.8, "HISS": 1.0, "HSE06, relaxed": 3.2}, "range_in_decades": 3.4, "H's_rate_over_D's": 1.2}, "250 °C": {"prefactor_THz": 720.0, "log10_of_the_rate_per_second": {"r²SCAN": 7.3, "HSE06": 6.3, "DD-PBE0": 6.2, "HISS": 4.9, "HSE06, relaxed": 6.4}, "range_in_decades": 2.5, "H's_rate_over_D's": 1.1}, "400 °C": {"prefactor_THz": 620.0, "log10_of_the_rate_per_second": {"r²SCAN": 8.9, "HSE06": 8.1, "DD-PBE0": 8.1, "HISS": 7.0, "HSE06, relaxed": 8.2}, "range_in_decades": 1.9, "H's_rate_over_D's": 1.1}}}]}], "note_on_the_runs": "A run of rough relaxations has up to four, with the time of all and the steps of the longest.", "run_times": ["rough r²SCAN relaxations of a search, in our DFT code, 11 runs (175 atoms): 218 to 532 s each on 8 vCPUs (AMD EPYC).", "rough r²SCAN bands, with their saddles and descents, in our DFT code, 62 runs (175 atoms): 147 to 2,173 s each on 8 vCPUs (AMD EPYC, AMD EPYC 9755, Intel Xeon).", "a rough r²SCAN saddle and its descents, in our DFT code (175 atoms): 775 s on 4 vCPUs (AMD EPYC 9755).", "r²SCAN saddle search and single point, in our DFT code, 7 runs (175 atoms): 221 to 530 s each on 8 vCPUs (AMD EPYC, AMD EPYC 9755).", "single points in HSE06, DD-PBE0, HISS, with the search for lower states, in our DFT code, 5 runs (175 atoms): 41 to 59 s each on one H100.", "HSE06 saddle search and single point, in our DFT code, 3 runs (175 atoms): 32 to 35 s each on one H100.", "r²SCAN relaxation and single point, in our DFT code, 6 runs (175 atoms): 164 to 290 s each on 8 vCPUs (AMD EPYC).", "HSE06 relaxation and single point, in our DFT code, 2 runs (175 atoms): 24 to 28 s each on one H100.", "the whole cell's rough r²SCAN force constants, by finite differences, in our DFT code, 5 runs (175 atoms): 217 to 247 s each on one H100.", "single points in HSE06, DD-PBE0, HISS, with the search for lower states, in our DFT code, 7 runs (175 atoms): 42 to 125 s each on one H200.", "HSE06 relaxation and single point, in our DFT code, 4 runs (175 atoms): 22 to 30 s each on one H200.", "HSE06 saddle search and single point, in our DFT code, 3 runs (175 atoms): 36 to 47 s each on one H200.", "the whole cell's rough r²SCAN force constants, by finite differences, in our DFT code, 4 runs (175 atoms): 196 to 249 s each on one H200.", "single points in r²SCAN, HSE06, DD-PBE0, HISS, with the search for lower states, in our DFT code, 2 runs (175 atoms): 43 to 62 s each on one H100."]}